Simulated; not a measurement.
{"formula": "Ba3(BO3)P", "space_group": "P6_3/mmc", "property": "phonon spectrum", "method": {"name": "harmonic phonons by finite displacements in r²SCAN", "program": "The DFT code for the forces and phonopy 4.13 for the interpolation, with our own scripts for the force constants and sums", "known_error": "In our tests of r²SCAN on insulators without moments, the highest optical frequency at Γ, without any longitudinal shift, was typically 1.3% from the measured one (91 crystals) and the entropy at 298 K 1.2% (62), with nine in ten within about 6 and 4%, but one soft polar mode was 30% too low."}, "notes": ["The force constants are from frozen waves at 4 distinct wavevectors, on a superlattice that is at least 11 Å across.", "The LO–TO splitting is from Born charges and ε∞ found by perturbation theory with r²SCAN.", "The optical frequencies at Γ are without the shift of the longitudinal modes.", "The sums over the modes are given whether or not the crystal survives to each temperature, and leave out anharmonicity and thermal expansion.", "An instability between the calculated wavevectors could be missed, as could a weak one to a uniform strain.", "The Debye temperature is that of a Debye spectrum with the same mean frequency, and can lie far from the usual one, which rests on the sound waves.", "The dispersion's lines are in the reciprocal axes of the conventional cell, and run from Γ up to the wave that doubles the primitive cell. A point with * is interpolated, which is least sure for the lowest branches, and can make a real mode imaginary. At ζ = 0 the longitudinal modes have their shift for that direction.", "The remaining notes are on the crystal's structure and ground state.", "The gap in r²SCAN is typically 20 to 30% too narrow, by our tests."], "structure": {"cell": {"a": 5.515, "c": 13.615}, "sites": [["Ba", "2b", 0, 0, 0.25], ["Ba", "4f", "1/3", "2/3", 0.5989], ["B", "2c", "1/3", "2/3", 0.25], ["P", "2a", 0, 0, 0], ["O", "6h", 0.4785, 0.957, 0.25]], "relaxed_in": "r²SCAN", "starting_structure": "a measured one from the Crystallography Open Database"}, "values": {"has_imaginary_modes": false, "highest_frequency_cm-1": 1249, "optical_frequencies_at_gamma_cm-1": [47, 47, 58, 61, 61, 81, 81, 86, 93, 104, 104, 108, 108, 110, 127, 127, 128, 139, 139, 148, 177, 177, 185, 185, 203, 203, 203, 203, 214, 219, 220, 230, 260, 575, 575, 575, 575, 733, 743, 907, 907, 1201, 1201, 1202, 1202], "highest_longitudinal_frequency_at_gamma_cm-1": 1246, "frequencies_at_zone_boundary_cm-1": {"A": [28, 28, 28, 28, 40, 40, 74, 74, 74, 74, 90, 90, 106, 106, 106, 106, 120, 120, 133, 133, 133, 133, 181, 181, 181, 181, 203, 203, 203, 203, 219, 219, 220, 220, 264, 264, 575, 575, 575, 575, 742, 742, 907, 907, 1202, 1202, 1202, 1202], "M": [37, 43, 59, 65, 67, 69, 70, 78, 82, 90, 99, 100, 102, 107, 109, 112, 134, 135, 137, 141, 151, 152, 154, 168, 181, 182, 184, 189, 213, 213, 230, 245, 256, 256, 275, 275, 578, 578, 599, 602, 733, 735, 900, 901, 1194, 1195, 1238, 1249], "L": [43, 43, 62, 62, 65, 65, 78, 78, 83, 83, 99, 99, 106, 106, 108, 108, 136, 136, 141, 141, 152, 152, 169, 169, 177, 177, 182, 182, 213, 213, 239, 239, 256, 256, 275, 275, 578, 578, 600, 600, 734, 734, 900, 900, 1194, 1194, 1243, 1243]}, "dispersion_cm-1": {"(ζ, 0, 0)": {"ζ = 0": [0, 0, 0, 47, 47, 58, 61, 61, 81, 81, 86, 93, 104, 105, 108, 108, 110, 127, 127, 128, 139, 148, 168, 177, 177, 185, 185, 203, 203, 203, 214, 219, 219, 230, 260, 279, 575, 575, 575, 578, 733, 743, 907, 907, 1201, 1202, 1202, 1246], "ζ = 1/4*": [33, 42, 44, 58, 64, 65, 66, 76, 79, 81, 96, 96, 100, 105, 106, 109, 130, 132, 135, 136, 136, 148, 165, 177, 178, 179, 184, 191, 206, 207, 222, 240, 240, 249, 257, 278, 576, 577, 587, 590, 734, 737, 903, 904, 1197, 1199, 1226, 1248], "ζ = 1/2": [37, 43, 59, 65, 67, 69, 70, 78, 82, 90, 99, 100, 102, 107, 109, 112, 134, 135, 137, 141, 151, 152, 154, 168, 181, 182, 184, 189, 213, 213, 230, 245, 256, 256, 275, 275, 578, 578, 599, 602, 733, 735, 900, 901, 1194, 1195, 1238, 1249]}, "(ζ, ζ, 0)": {"ζ = 0": [0, 0, 0, 47, 47, 58, 61, 61, 81, 81, 86, 93, 104, 105, 108, 108, 110, 127, 127, 128, 139, 148, 168, 177, 177, 185, 185, 203, 203, 203, 214, 219, 219, 230, 260, 279, 575, 575, 575, 578, 733, 743, 907, 907, 1201, 1202, 1202, 1246], "ζ = 1/3*": [32, 51, 61, 61, 63, 63, 73, 87, 87, 89, 89, 90, 102, 113, 129, 129, 138, 138, 141, 141, 152, 152, 155, 165, 165, 180, 184, 188, 237, 237, 245, 247, 248, 248, 262, 262, 585, 585, 594, 598, 734, 734, 899, 899, 1203, 1210, 1232, 1232], "ζ = 1/2": [37, 43, 59, 65, 67, 69, 70, 78, 82, 90, 99, 100, 102, 107, 109, 112, 134, 135, 137, 141, 151, 152, 154, 168, 181, 182, 184, 189, 213, 213, 230, 245, 256, 256, 275, 275, 578, 578, 599, 602, 733, 735, 900, 901, 1194, 1195, 1238, 1249]}, "(0, 0, ζ)": {"ζ = 0": [0, 0, 0, 47, 47, 58, 61, 61, 81, 81, 87, 93, 104, 104, 108, 108, 110, 127, 127, 128, 139, 139, 177, 177, 185, 185, 203, 203, 203, 203, 211, 219, 219, 230, 260, 267, 575, 575, 575, 575, 742, 743, 907, 907, 1201, 1201, 1202, 1202], "ζ = 1/4*": [14, 14, 21, 40, 40, 53, 67, 67, 79, 79, 88, 92, 105, 105, 107, 107, 113, 126, 129, 129, 137, 137, 178, 178, 184, 184, 203, 203, 203, 203, 214, 219, 219, 227, 261, 266, 575, 575, 575, 575, 742, 743, 907, 907, 1201, 1201, 1202, 1202], "ζ = 1/2": [28, 28, 28, 28, 40, 40, 74, 74, 74, 74, 90, 90, 106, 106, 106, 106, 120, 120, 133, 133, 133, 133, 181, 181, 181, 181, 203, 203, 203, 203, 219, 219, 220, 220, 264, 264, 575, 575, 575, 575, 742, 742, 907, 907, 1202, 1202, 1202, 1202]}}, "density_of_states": {"bin_width_cm-1": 100, "percent_of_modes": [25, 33, 17, 0, 0, 8, 0, 4, 1, 4, 0, 3, 5]}, "mean_frequency_cm-1": 324, "mean_frequency_by_element_cm-1": {"Ba": 91, "B": 870, "P": 163, "O": 430}, "debye_temperature_of_the_mean_frequency_K": 622, "widest_gap_cm-1": 296, "branch_groups": [{"branches": 36, "range_cm-1": [0, 279], "kinetic_energy_percent": {"Ba": 50, "O": 30, "P": 17}}, {"branches": 4, "range_cm-1": [575, 602], "kinetic_energy_percent": {"O": 93}}, {"branches": 2, "range_cm-1": [733, 743], "kinetic_energy_percent": {"B": 79, "O": 21}}, {"branches": 2, "range_cm-1": [899, 907], "kinetic_energy_percent": {"O": 100}}, {"branches": 4, "range_cm-1": [1194, 1249], "kinetic_energy_percent": {"B": 75, "O": 25}}], "zero_point_energy_meV_per_atom": 60.3, "vibrational_free_energy_meV_per_atom": {"50 K": 60, "100 K": 56, "200 K": 38, "298 K": 12, "600 K": -106, "1000 K": -318}, "vibrational_entropy_J_per_K_mol_atoms": {"50 K": 4.1, "100 K": 11.2, "200 K": 22.0, "298 K": 29.6, "600 K": 44.6, "1000 K": 56.6}, "isochoric_heat_capacity_J_per_K_mol_atoms": {"50 K": 7.2, "100 K": 13.2, "200 K": 17.7, "298 K": 19.8, "600 K": 22.8, "1000 K": 24.1}, "isochoric_specific_heat_at_298_K_J_per_g_K": 0.316, "mean_on_site_force_constant_N_per_m": {"Ba": 81, "B": 579, "P": 52, "O": 266}, "rms_displacement_along_one_axis_at_298_K_Å": {"Ba": 0.106, "B": 0.088, "P": 0.111, "O": 0.106}, "rms_displacement_along_one_axis_at_0_K_Å": {"Ba": 0.04, "B": 0.055, "P": 0.06, "O": 0.063}, "rms_displacement_by_axis_at_298_K_Å": {"Ba": {"c": 0.114, "perpendicular to c": 0.102}, "B": {"c": 0.107, "perpendicular to c": 0.077}, "P": {"c": 0.104, "perpendicular to c": 0.114}, "O": {"c": 0.139, "perpendicular to c": 0.085}}}, "ground_state": {"method": "r²SCAN", "program": "dft", "energy_above_hull_meV_per_atom": 0, "magnetic_order": "none"}, "notes_on_the_results": {"notes": ["The zone's boundary is listed only where a wave doubles the cell. The softest mode there has 83% of its kinetic energy on Ba, and moves the atoms mostly perpendicular to c."]}, "run_times": {"this_property": ["r²SCAN single point (16 atoms, 144 k-points): 17 s on 4 vCPUs (AMD EPYC).", "r²SCAN single point, 31 runs: from 21 s (16 atoms, 144 k-points) to 68 s (32 atoms, 72 k-points) on 16 vCPUs (AMD EPYC), summing to 19 min.", "r²SCAN DFPT permittivity and Born charges with their ground state (16 atoms, 50 k-points, further k-points of its own for the field's response): 30 s on 16 vCPUs (AMD EPYC).", "phonopy, phonon spectrum and thermal properties from given force constants (16 atoms): 3 s on 4 vCPUs (AMD EPYC).", "phonopy, phonon density of states from given force constants (16 atoms): 2 s on 4 vCPUs (AMD EPYC).", "phonopy, phonon dispersion from given force constants (16 atoms): 1 s on 4 vCPUs (AMD EPYC).", "Together these used 5.3 vCPU-hours."]}}